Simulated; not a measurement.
{"material": "MoSeS on ZrS₂", "family": "stacked monolayers of transition-metal dichalcogenides", "design": {"first": "ZrS2", "second": "MoSeS"}, "what": "The band offsets of one monolayer on another. The barrier for an electron is the second sheet's conduction edge less the first's, and for a hole the first's valence edge less the second's. Where a sheet's two faces are of different elements, the one named last faces the other sheet. A polar sheet's free structure may be given either way up. No sheet's stability was tested. Structures are Cartesian, in Å.", "method": "Each free sheet is relaxed in r²SCAN+rVV10 within its structure type, after a rough relaxation in PBEsol. Its band edges against the vacuum are HSE06's, with r²SCAN's shift by spin–orbit coupling. A slightly strained common cell, relaxed in r²SCAN+rVV10, adds the dipole that joining makes. It stands for a twisted or incommensurate stack, on which the spacing and binding depend. The sheets' mixing of states and screening of each other are left out, as are excitons, and an alloy is one ordered cell. All is in VASP, without spin polarisation.", "check_against_measurements": {"summary": "Five measured barriers for electrons, all between dichalcogenides of Mo, W or Pt, were missed by 0.07 eV on average, and the difference between two that share a sheet by 0.13 eV, against 0.29 for predicting no change. Three are differences of excitons' energies that neglect their binding, so are probably too small (Baranowski 2017, Catanzaro 2023, Zhao 2024), one is converted from a valence offset (Li 2021, with Goryca 2019's gaps), and the only one from tunnelling spectra was missed by 0.26 eV (Zhang 2025). No polar sheet, no sheet of Zr, Hf or Pd, and no gap or binding energy was checked.", "properties": {"barrier for electrons": {"bar": "missed, with only five measured junctions and four independent changes, where it asks for six of each (their error in a change was 0.13 eV, against 0.29 for predicting none)", "least_change_taken_as_resolved": "0.3 eV"}}, "failed": {"barrier for holes": "an error in a change of 1.12 eV, against a bar of 0.35 and 1.07 for predicting no change, mostly through three doubtful measurements among nine"}}, "first": {"name": "ZrS2", "formula": "ZrS2", "structure_type": "octahedra, like CdI₂", "edges_against_the_facing_vacuum_eV": {"r2SCAN": {"valence": -6.782, "conduction": -5.244}, "HSE06": {"valence": -7.099, "conduction": -5.074}, "HSE06_with_spin_orbit_shift": {"valence": -7.056, "conduction": -5.076}}, "edges_in_this_cell's_zone": ["Γ", "M"], "gap_eV": 1.981, "least_direct_gap_eV": 2.562, "vacuum_rise_from_far_to_facing_side_eV": -0.0, "before_relaxing": {"symbols": ["S", "Zr", "S"], "cell": [[3.6751, 0.0, 0.0], [-1.83755, 3.18273, 0.0], [0.0, 0.0, 16.900193]], "positions": [[-0.0, 2.12182, 7.0], [0.0, 0.0, 8.450097], [1.83755, 1.06091, 9.900193]]}, "relaxed": {"symbols": ["S", "Zr", "S"], "cell": [[3.678316, 0.0, 0.0], [-1.839158, 3.185515, 0.0], [0.0, 0.0, 16.88292]], "positions": [[-0.0, 2.123677, 7.0], [-0.0, 0.0, 8.44146], [1.839158, 1.061838, 9.88292]]}}, "second": {"name": "MoSeS", "formula": "MoSeS", "structure_type": "trigonal prisms, like MoS₂", "edges_against_the_facing_vacuum_eV": {"r2SCAN": {"valence": -6.197, "conduction": -4.538}, "HSE06": {"valence": -6.444, "conduction": -4.41}, "HSE06_with_spin_orbit_shift": {"valence": -6.354, "conduction": -4.416}}, "edges_in_this_cell's_zone": ["K", "K"], "gap_eV": 1.938, "least_direct_gap_eV": 1.938, "vacuum_rise_from_far_to_facing_side_eV": 0.748, "before_relaxing": {"symbols": ["S", "Mo", "Se"], "cell": [[3.1571, 0.0, 0.0], [-1.57855, 2.734129, 0.0], [0.0, 0.0, 17.374148]], "positions": [[-0.0, 1.822753, 7.0], [0.0, 0.0, 8.576602], [-0.0, 1.822753, 10.374148]]}, "relaxed": {"symbols": ["S", "Mo", "Se"], "cell": [[3.239897, 0.0, 0.0], [-1.619949, 2.805833, 0.0], [0.0, 0.0, 17.215508]], "positions": [[-0.0, 1.870555, 7.0], [-0.0, 0.0, 8.522285], [-0.0, 1.870555, 10.215508]]}}, "alignment": "type II, with electrons in ZrS₂ and holes in MoSeS, 1.30 eV apart", "barriers_from_first_into_second_eV": {"electron": 0.635, "hole": -0.678}, "stack": {"principal_strains": [[0.0086, 0.0086], [-0.0084, -0.0084]], "spacing_A": 3.353, "rigid_binding_meV_per_A2": 15.45, "rise_of_second_sheet_by_the_dipole_eV": -0.025, "before_relaxing": {"symbols": ["S", "Zr", "S", "S", "Zr", "S", "S", "Zr", "S", "S", "Mo", "Se", "S", "Mo", "Se", "S", "Mo", "Se", "S", "Mo", "Se"], "cell": [[6.425642, 0.0, 0.0], [-3.212821, 5.564769, 0.0], [0.0, 0.0, 23.500428]], "positions": [[2.141881, 3.709846, 7.0], [0.0, 3.709846, 8.44146], [1.07094, 1.854923, 9.88292], [2.141881, 0.0, 7.0], [0.0, 0.0, 8.44146], [-2.141881, 3.709846, 9.88292], [-1.07094, 1.854923, 7.0], [3.212821, 1.854923, 8.44146], [4.283761, -0.0, 9.88292], [0.31, 2.024923, 13.28492], [-1.29641, 2.952385, 14.807205], [0.31, 2.024923, 16.500428], [3.522821, 2.024923, 13.28492], [1.916411, 2.952385, 14.807205], [3.522821, 2.024923, 16.500428], [-1.296411, 4.807308, 13.28492], [0.31, 0.17, 14.807205], [-1.296411, 4.807308, 16.500428], [1.91641, 4.807308, 13.28492], [3.522821, 0.17, 14.807205], [1.91641, 4.807308, 16.500428]]}, "relaxed": {"symbols": ["S", "Zr", "S", "S", "Zr", "S", "S", "Zr", "S", "S", "Mo", "Se", "S", "Mo", "Se", "S", "Mo", "Se", "S", "Mo", "Se"], "cell": [[6.425642, 0.0, 0.0], [-3.212821, 5.564769, 0.0], [0.0, 0.0, 23.445978]], "positions": [[2.142063, 3.710612, 7.000482], [8.7e-05, 3.710336, 8.430484], [1.074478, 1.85391, 9.85407], [2.141991, -0.000845, 7.0], [0.000419, -3.1e-05, 8.431223], [4.28333, 3.709631, 9.860142], [-1.070757, 1.855135, 7.00075], [3.212829, 1.854693, 8.429998], [4.281228, 0.001521, 9.858608], [0.304487, 2.025522, 13.215286], [-1.298075, 2.9536, 14.741936], [0.310438, 2.025259, 16.445978], [3.520915, 2.023291, 13.206296], [1.916336, 2.95125, 14.742076], [3.523644, 2.025117, 16.445284], [-1.295305, 4.809695, 13.208545], [0.310379, 0.169816, 14.742125], [-1.295256, 4.808022, 16.445366], [1.917553, 4.804158, 13.211079], [3.524119, 0.170019, 14.741395], [1.917664, 4.80729, 16.445607]]}}, "run_times": ["r²SCAN+rVV10 relaxation of a free sheet in VASP, on 9×9 k-points (3 atoms): 298 s on 16 vCPUs (Intel Xeon).", "r²SCAN and HSE06 bands of a free sheet in VASP, on 12×12 k-points (3 atoms): 104 s on 16 vCPUs (Intel Xeon).", "r²SCAN bands of a free sheet with spin–orbit coupling in VASP, on 24×24 k-points (3 atoms): 201 s on 16 vCPUs (AMD EPYC).", "r²SCAN+rVV10 relaxation of a free sheet in VASP, on 10×10 k-points (3 atoms): 259 s on 16 vCPUs (AMD EPYC).", "r²SCAN and HSE06 bands of a free sheet in VASP, on 18×18 k-points (3 atoms): 279 s on 16 vCPUs (Intel Xeon).", "r²SCAN bands of a free sheet with spin–orbit coupling in VASP, on 36×36 k-points (3 atoms): 435 s on 16 vCPUs (Intel Xeon).", "r²SCAN+rVV10 search for the stack's spacing in VASP, on 4×4 k-points (21 atoms): 695 s on 16 vCPUs (AMD EPYC).", "r²SCAN+rVV10 relaxation of the stack in VASP, on 4×4 k-points (21 atoms): 875 s on 16 vCPUs (Intel Xeon).", "r²SCAN+rVV10 energy and dipole of the stack in VASP, on 4×4 k-points (21 atoms): 296 s on 16 vCPUs (Intel Xeon).", "r²SCAN+rVV10 energy and dipole of the stack's lower sheet in VASP, on 4×4 k-points (9 atoms): 208 s on 16 vCPUs (Intel Xeon).", "r²SCAN+rVV10 energy and dipole of the stack's upper sheet in VASP, on 4×4 k-points (12 atoms): 201 s on 16 vCPUs (AMD EPYC)."]}